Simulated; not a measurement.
{"property": "formation energy and charge levels of a defect in a 2D semiconductor or insulator", "host": "monolayer MoTe₂ (2H)", "formula": "MoTe2", "defect": "an interstitial of Te inside the layer", "symbol": "Te_i", "series": ["Interstitials in monolayer MoTe₂, with what is put in changing", "Monolayers with Te as an interstitial, with the host changing"], "method": "Plane-wave PAW DFT in our DFT code, on a free-standing monolayer that repeats only in its plane, with no symmetry and no vibrations. r²SCAN+rVV10 made 102 rough relaxations in a cell of 36 sites at one k-point, from different sites, remade bonds, random moves and net spins, and from the lowest neutral shapes among 120 relaxations in the learned potential PET-MAD and in another. r²SCAN+rVV10 relaxed the lowest few at each charge in the main cell of 108 sites at Γ, and HSE06, which has no dispersion here, relaxed the lowest few of those, and each charge's shape at the next. r²SCAN+rVV10 also tried HSE06's lowest. rev-vdW-DF2 relaxed only r²SCAN+rVV10's lowest, or failing that HSE06's. Each of these three functionals has its own lattice, which is held. Forces were brought under 0.025 eV/Å. The charges from −2 to +2 were tried. The screened hybrid is a single point on HSE06's structure. It is r²SCAN with a share of exact exchange that follows the sheet's calculated screening, from 5% at short range to 100% at long range. Spin–orbit coupling is only in the values that name it, which are single points with any moment along the normal. Each listed charge's lowest state in the main cell was tested by our DFT code's search for lower electronic states. A charged cell is corrected to a lone defect by our own form of the dielectric-slab correction (after Komsa and others, Phys. Rev. X 4, 031044), with r²SCAN+rVV10's static polarisabilities and the far atoms' potentials.", "lab_check_and_known_error": "This kind missed its lab check for levels, sites and ionisation energies, and passed it for the type of doping. The levels were measured by tunnelling in Mo and W dichalcogenides on substrates, while these sheets are free, and are themselves uncertain by 0.1 to 0.35 eV. With spin–orbit shifts added, HSE06's one-electron levels missed 21 measured depths by 0.30 eV on average (14% of the gap, against a mark of 10%), mostly by being shallower, and ordered 87% of clearly different pairs rightly. Its charge transition levels missed 12 by 0.29 eV (15%), the screened hybrid's by 0.27 (14%), and both ordered only 55% rightly. HSE06 had the measured type of doping in 24 of 26 cases, and the site, shape or spin in 10 of 14, some of them measured on thicker crystals, and two hosts' ionisation energies missed by 3% on average. Before doubtful measurements were set aside those were 25 of 29, 10 of 15 and, for three hosts, 6%. No formation energy was checked against a measurement. In r²SCAN+rVV10, and mostly in Mo and W dichalcogenides, a cell about twice as large moved formation energies and levels by 0.02 eV on average (under 1% of the mean energy or gap), though a shallow carrier's can move by 0.2. In that functional VASP repeated 49 formation energies to 0.02 eV on average (0.7% of their mean size), and 99 levels to under 0.01 eV (0.3% of the gap). In 59 cases from across this kind, a search with three times the starts found an HSE06 state that was over 0.1 eV lower (4% of a typical gap) at 10 of 195 charges, by up to 0.85 eV, though at none in a Mo or W dichalcogenide.", "definitions": "A defect counts as named while its guests stay near their sites and no other atom leaves its own by most of a bond. Other defects of the same atoms, such as swaps, weren't searched in full. Charge transition levels are thermodynamic, between the lowest shapes and spins found at each charge, and include the weakly screened energy of charging a sheet in vacuum. Of the band gaps, only the screened hybrid's and G₀W₀'s have that energy too, so a level just beyond another method's edge (a negative depth) can be inside a free sheet's gap. The screened hybrid's depths can be a few tenths of an eV too large, as its gap is mostly wider than G₀W₀'s and lacks spin–orbit coupling. A substrate or a dielectric would narrow the gap, and make donors and acceptors shallower. A carrier spreads over the cell if its mean weight on the outer half of the atoms is over 60% of that on all. A charge that is only such a carrier isn't counted, and a method that doesn't hold a charge has no value for its levels. A defect that is positive at mid-gap acts as a donor, and one that is negative as an acceptor, while a neutral one may still be a deep trap. There two charges are given where a level lies within 0.1 eV, and a neutral defect's spread carrier counts as given up. The screening length is 2π times the in-plane polarisability. One-electron levels are Kohn–Sham eigenvalues above that method's valence band, aligned by the far atoms with no charge correction. They're among the ten bands on either side of the last filled one, less those that spread over the cell. Without spin or spin–orbit coupling each holds two electrons. HSE06's solid reservoirs have r²SCAN+rVV10's cells, which are scaled to its own minimum unless they hold layers, chains or molecules. In a limit that is rich in one of the host's elements, the monolayer sets the other's, and no further compound is considered. A method in which the monolayer is unstable against its elements has no such limits. Heights count from the bent sheet, and nearest atoms are in Å from the defect's middle, with z along the normal. Moments are Hirshfeld's. A small v is a vacancy.", "notes": ["In HSE06 and r²SCAN+rVV10 neutral Te_i is metastable, since the same atoms are lower as another defect, which is described at the end. No barrier between them was calculated, and no other neutral value is of that form.", "Te_i(0) has another spin within 0.05 eV in HSE06, so its spin is undecided.", "Te_i(0) has opposed moments in HSE06, which favours them, so it may be a broken-symmetry stand-in for the true spin state. Its largest moment is 0.9 μB there, and 0.8 in r²SCAN+rVV10.", "Te_i(-1) has opposed moments in HSE06, which favours them, so it may be a broken-symmetry stand-in for the true spin state. Its largest moment is 0.8 μB there, and 0.8 in r²SCAN+rVV10.", "Te_i(-2) has another spin within 0.05 eV in HSE06, so its spin is undecided.", "Te_i(-2) has opposed moments in HSE06, which favours them, so it may be a broken-symmetry stand-in for the true spin state. Its largest moment is 0.9 μB there, and 0.8 in r²SCAN+rVV10.", "Te_i(-2) fits the model of its charge poorly, so its correction is less sure.", "In the screened hybrid the charge +2 is stable over less than 0.15 eV, which is within the method's error."], "host_values": {"lattice_constants_Å": {"HSE06": [3.512], "r²SCAN+rVV10": [3.54], "rev-vdW-DF2": [3.538]}, "bonds_in_HSE06_Å": {"Mo–Te": [2.7]}, "band_gap_eV": {"HSE06": 1.57, "screened hybrid": 1.9, "r²SCAN+rVV10": 1.17, "rev-vdW-DF2": 1.11, "r²SCAN+rVV10 with spin–orbit coupling": 1.04, "G₀W₀ from r²SCAN, on HSE06's structure": 1.67}, "valence_band_from_the_vacuum_eV": {"HSE06": -5.22, "screened hybrid": -5.4, "r²SCAN+rVV10": -5.08, "rev-vdW-DF2": -5.08, "r²SCAN+rVV10 with spin–orbit coupling": -4.95}, "static_screening_length_in_r²SCAN+rVV10_Å": 67.6, "carriers_trapped_by_the_perfect_sheet": {"about": "In the same cells and methods, the sheet with no defect was searched for a pair of holes or of electrons that traps itself, from joined atoms and broken bonds, and in HSE06 for a single carrier, from a few distortions. A positive depth means that they are lower trapped than in the band, and a negative one that the state is metastable. No barrier to trapping was calculated, and none of this was checked against a measurement.", "states": [{"carriers": "an electron", "structure_in_HSE06": "No bond is made or broken. The largest moment is 0.78 μB, on Mo.", "transition": "(0/-1)", "below_the_conduction_band_eV": {"HSE06": -0.06, "screened hybrid": 0.02}}, {"carriers": "two electrons", "structure_in_HSE06": "No bond is made or broken. The largest moment is 0.80 μB, on Mo.", "transition": "(0/-2)", "below_the_conduction_band_eV": {"HSE06": -0.33, "screened hybrid": -0.24}}]}, "formation_energy_eV_per_formula_unit": {"HSE06": -1.0, "r²SCAN+rVV10": -0.66, "rev-vdW-DF2": -0.53}}, "formation_energy_when_neutral_eV": {"caution": "Some of these results are doubtful; see the notes after them.", "from solid Te (P3_121)": {"HSE06": 3.32, "r²SCAN+rVV10": 3.42, "rev-vdW-DF2": 3.47}, "Mo-rich": {"HSE06": 3.82, "r²SCAN+rVV10": 3.75, "rev-vdW-DF2": 3.74}, "Te-rich": {"HSE06": 3.32, "r²SCAN+rVV10": 3.42, "rev-vdW-DF2": 3.47}, "notes_on_the_results": {"caution": ["At the charge 0 the same atoms were 2.2 eV lower as another defect, in HSE06, which isn't counted."]}}, "energy_released_as_the_free_neutral_atom_joins_the_sheet_eV": {"HSE06": -1.14, "r²SCAN+rVV10": -0.92, "rev-vdW-DF2": -0.83}, "charge_with_the_Fermi_level_at_mid_gap": {"HSE06": "0", "screened hybrid": "0", "r²SCAN+rVV10": "0", "rev-vdW-DF2": "0"}, "charges_stable_within_the_gap": {"HSE06": [1, 0, -1], "screened hybrid": [2, 1, 0, -1]}, "charge_transition_levels": [{"transition": "(+2/+1)", "from_the_vacuum_eV": {"HSE06": -5.38, "screened hybrid": -5.31, "r²SCAN+rVV10": -5.35, "rev-vdW-DF2": -5.35, "r²SCAN+rVV10 with spin–orbit coupling": -5.33}, "above_the_valence_band_eV": {"HSE06": -0.17, "screened hybrid": 0.09, "r²SCAN+rVV10": -0.28, "rev-vdW-DF2": -0.27, "r²SCAN+rVV10 with spin–orbit coupling": -0.38}, "below_the_conduction_band_eV": {"HSE06": 1.74, "screened hybrid": 1.82, "r²SCAN+rVV10": 1.45, "rev-vdW-DF2": 1.37, "r²SCAN+rVV10 with spin–orbit coupling": 1.42}}, {"transition": "(+1/0)", "caution": "Some of these results are doubtful; see the notes after them.", "from_the_vacuum_eV": {"HSE06": -4.82, "screened hybrid": -4.74, "r²SCAN+rVV10": -4.78, "rev-vdW-DF2": -4.7, "r²SCAN+rVV10 with spin–orbit coupling": -4.75}, "above_the_valence_band_eV": {"HSE06": 0.4, "screened hybrid": 0.66, "r²SCAN+rVV10": 0.3, "rev-vdW-DF2": 0.38, "r²SCAN+rVV10 with spin–orbit coupling": 0.19}, "below_the_conduction_band_eV": {"HSE06": 1.17, "screened hybrid": 1.25, "r²SCAN+rVV10": 0.88, "rev-vdW-DF2": 0.72, "r²SCAN+rVV10 with spin–orbit coupling": 0.85}, "notes_on_the_results": {"caution": ["At the charge 0 the same atoms were 2.2 eV lower as another defect, in HSE06, which isn't counted."]}}, {"transition": "(0/-1)", "caution": "Some of these results are doubtful; see the notes after them.", "from_the_vacuum_eV": {"HSE06": -3.96, "screened hybrid": -3.88, "r²SCAN+rVV10": -3.94, "rev-vdW-DF2": -3.96, "r²SCAN+rVV10 with spin–orbit coupling": -3.92}, "above_the_valence_band_eV": {"HSE06": 1.26, "screened hybrid": 1.52, "r²SCAN+rVV10": 1.14, "rev-vdW-DF2": 1.12, "r²SCAN+rVV10 with spin–orbit coupling": 1.03}, "below_the_conduction_band_eV": {"HSE06": 0.31, "screened hybrid": 0.39, "r²SCAN+rVV10": 0.03, "rev-vdW-DF2": -0.01, "r²SCAN+rVV10 with spin–orbit coupling": 0.01}, "notes_on_the_results": {"caution": ["At the charge 0 the same atoms were 2.2 eV lower as another defect, in HSE06, which isn't counted."]}}, {"transition": "(-1/-2)", "caution": "Some of these results are doubtful; see the notes after them.", "from_the_vacuum_eV": {"HSE06": -3.32, "screened hybrid": -3.27, "r²SCAN+rVV10": -3.32, "rev-vdW-DF2": -3.32, "r²SCAN+rVV10 with spin–orbit coupling": -3.31}, "above_the_valence_band_eV": {"HSE06": 1.89, "screened hybrid": 2.13, "r²SCAN+rVV10": 1.76, "rev-vdW-DF2": 1.76, "r²SCAN+rVV10 with spin–orbit coupling": 1.64}, "below_the_conduction_band_eV": {"HSE06": -0.33, "screened hybrid": -0.23, "r²SCAN+rVV10": -0.59, "rev-vdW-DF2": -0.65, "r²SCAN+rVV10 with spin–orbit coupling": -0.6}, "notes_on_the_results": {"caution": ["In HSE06 and the screened hybrid the perfect sheet's own level for trapped electrons is deeper than this one or within 0.2 eV of it, so in this step the defect holds them little better, if at all. At the charge -2 the same atoms were 0.7 eV lower as another defect, in r²SCAN+rVV10's rough search, which isn't counted."]}}], "agreement_of_the_methods": "HSE06, r²SCAN+rVV10 and rev-vdW-DF2 agree on the sign of the formation energy from the elements, and span 0.15 eV, or 4% of the largest. HSE06, screened hybrid, r²SCAN+rVV10 and rev-vdW-DF2 agree on its charge at mid-gap. From the vacuum, the 4 functionals' (+2/+1) levels span 0.07 eV, or 4% of HSE06's gap. From the vacuum, the 4 functionals' (+1/0) levels span 0.12 eV, or 8% of HSE06's gap. From the vacuum, the 4 functionals' (0/-1) levels span 0.08 eV, or 5% of HSE06's gap. From the vacuum, the 4 functionals' (-1/-2) levels span 0.05 eV, or 3% of HSE06's gap.", "states": [{"charge": 2, "method": "HSE06", "net_spin_μB": 0, "structure": "One Mo lies in the sheet's middle plane, in a hollow, with 2 Mo at 2.61 Å and 7 Te at 2.67, 2.72 (×4) and 2.84 (×2) Å. One Te lies 0.98 Å sideways from a site of Mo, with 3 Mo at 2.67 and 2.71 (×2) Å and 2 Te at 2.73 Å. From it, that site's other neighbours are 4 Te at 3.41 Å.", "Bader_charges_e": ["Mo +0.59", "Te -0.01"], "one_electron_levels_in_the_gap_eV": {"HSE06": ["0.89: empty, 67% on Mo, 33% on Te", "1.24: empty, 73% on Mo, 27% on Te", "1.35: empty, 64% on Mo, 37% on Te", "1.39: empty, 79% on Mo, 21% on Te", "1.44: empty, 59% on Mo, 41% on Te"], "r²SCAN+rVV10 with spin–orbit coupling": ["0.45 (×2): empty", "0.74 (×2): empty", "0.82 (×2): empty", "0.90 (×2): empty", "0.96 (×2): empty"]}, "charge_correction_eV": 2.61, "nearest_atoms": ["Mo -1.16 0.67 0.00", "Te 1.16 -0.67 -0.01", "Mo -3.54 -0.41 0.00", "Mo -1.41 3.27 0.00", "Mo 3.84 -0.33 0.00", "Mo 2.21 -3.16 0.00", "Te -1.66 -1.32 1.80", "Te -1.66 -1.32 -1.80", "Te 0.31 2.10 1.80", "Te 0.31 2.10 -1.80", "Te 2.50 -1.44 -2.25", "Te 2.50 -1.44 2.25", "Te -3.12 1.80 -1.71", "Te -3.12 1.80 1.71", "Mo 2.12 3.07 0.00", "Mo -1.60 -3.36 0.00", "Te 0.31 -4.21 -1.73", "Te 3.80 1.83 -1.73", "Te 0.31 -4.21 1.73", "Te 3.80 1.83 1.73"]}, {"charge": 1, "method": "HSE06", "net_spin_μB": 1, "structure": "One Mo lies in the sheet's middle plane, in a hollow, with 2 Mo at 2.62 Å and 7 Te at 2.67, 2.72 (×4) and 2.84 (×2) Å. One Te lies 1.00 Å sideways from a site of Mo, with 3 Mo at 2.67, 2.69 and 2.71 Å and 2 Te at 2.75 Å. From it, that site's other neighbours are 4 Te at 3.40 (×2) and 3.42 (×2) Å.", "largest_moments_μB": ["Mo 0.87", "Mo 0.09", "Mo -0.07", "Mo -0.07", "Mo 0.06"], "Bader_charges_e": ["Mo +0.60", "Te +0.00"], "one_electron_levels_in_the_gap_eV": {"HSE06": ["0.29: up, filled, 62% on Mo, 38% on Te", "1.12: up, empty, 70% on Mo, 30% on Te", "1.42 (×2): up, empty, 70% on Mo, 30% on Te", "1.45: up, empty, 60% on Mo, 40% on Te", "1.05: down, empty, 68% on Mo, 32% on Te", "1.42 (×2): down, empty, 70% on Mo, 30% on Te", "1.46: down, empty, 63% on Mo, 37% on Te"], "r²SCAN+rVV10 with spin–orbit coupling": ["0.28: filled", "0.64 (×2): empty", "0.90 (×3): empty", "0.93: empty", "0.97 (×2): empty"]}, "charge_correction_eV": 0.67, "nearest_atoms": ["Mo -1.15 0.68 0.00", "Te 1.15 -0.68 0.00", "Mo -1.41 3.28 0.00", "Mo -3.54 -0.39 0.00", "Mo 2.32 -3.11 0.00", "Mo 3.83 -0.27 0.00", "Te -1.67 -1.30 1.79", "Te -1.67 -1.30 -1.79", "Te 0.32 2.11 1.79", "Te 0.32 2.11 -1.79", "Te 2.53 -1.38 2.27", "Te 2.53 -1.38 -2.27", "Te -3.12 1.82 1.70", "Te -3.12 1.82 -1.70", "Mo 2.14 3.07 0.00", "Mo -1.69 -3.36 0.00", "Te 0.34 -4.13 -1.68", "Te 0.34 -4.13 1.68", "Te 3.81 1.87 -1.75", "Te 3.81 1.87 1.75"]}, {"charge": 0, "method": "HSE06", "net_spin_μB": 0, "structure": "One Mo lies in the sheet's middle plane, in a hollow, with 2 Mo at 2.62 Å and 7 Te at 2.68, 2.72 (×4) and 2.85 (×2) Å. One Te lies 1.02 Å sideways from a site of Mo, with 3 Mo at 2.68 and 2.70 (×2) Å and 2 Te at 2.76 Å. From it, that site's other neighbours are 4 Te at 3.42 Å.", "largest_moments_μB": ["Mo 0.87", "Mo -0.87", "Mo 0.14", "Mo -0.14", "Mo -0.07", "Mo 0.07", "Mo 0.07"], "Bader_charges_e": ["Mo +0.60", "Te +0.00"], "one_electron_levels_in_the_gap_eV": {"HSE06": ["0.35: up, filled, 62% on Mo, 38% on Te", "1.37: up, empty, 74% on Mo, 26% on Te", "1.49 (×2): up, empty, 65% on Mo, 35% on Te", "0.34: down, filled, 62% on Mo, 38% on Te", "1.37: down, empty, 74% on Mo, 26% on Te", "1.49 (×2): down, empty, 65% on Mo, 35% on Te"], "r²SCAN+rVV10 with spin–orbit coupling": ["0.33 (×2): filled", "0.92 (×2): empty", "0.96 (×2): empty", "0.99 (×2): empty"]}, "nearest_atoms": ["Mo -1.16 0.67 0.00", "Te 1.16 -0.67 0.00", "Mo -1.44 3.28 0.00", "Mo -3.56 -0.39 0.00", "Mo 2.26 -3.14 0.00", "Mo 3.85 -0.39 0.00", "Te 0.30 2.12 1.78", "Te -1.68 -1.31 1.78", "Te -1.69 -1.31 -1.78", "Te 0.30 2.12 -1.78", "Te 2.52 -1.45 -2.27", "Te 2.51 -1.45 2.27", "Te -3.14 1.81 1.70", "Te -3.14 1.81 -1.70", "Mo 2.07 3.18 0.00", "Mo -1.72 -3.38 0.00", "Te 0.30 -4.15 -1.69", "Te 0.30 -4.15 1.69", "Te 3.75 1.81 -1.69", "Te 3.75 1.82 1.69"], "next_states_found": [{"higher_by_eV": {"HSE06": 0.0}, "net_spin_μB": 2, "structure": "One Mo lies in the sheet's middle plane, in a hollow, with 2 Mo at 2.62 Å and 7 Te at 2.68, 2.72 (×4) and 2.85 (×2) Å. One Te lies 1.02 Å sideways from a site of Mo, with 3 Mo at 2.68 and 2.70 (×2) Å and 2 Te at 2.76 Å. From it, that site's other neighbours are 4 Te at 3.42 Å."}]}, {"charge": -1, "method": "HSE06", "net_spin_μB": 1, "structure": "One Mo lies in the sheet's middle plane, in a hollow, with 2 Mo at 2.65 Å and 7 Te at 2.67, 2.72 (×4) and 2.82 (×2) Å. One Te lies 1.00 Å sideways from a site of Mo, with 3 Mo at 2.67 and 2.71 (×2) Å and 2 Te at 2.76 Å. From it, that site's other neighbours are 4 Te at 3.42 Å. Of the host's atoms, these have drawn together: Mo–Mo from 3.51 to 3.16 Å.", "largest_moments_μB": ["Mo 0.85", "Mo 0.85", "Mo -0.75", "Mo 0.14", "Mo 0.14", "Mo -0.11", "Mo -0.09"], "Bader_charges_e": ["Mo +0.59", "Te +0.01"], "one_electron_levels_in_the_gap_eV": {"HSE06": ["0.32: up, filled, 70% on Mo, 30% on Te", "0.36: up, filled, 59% on Mo, 41% on Te", "1.47: up, empty, 61% on Mo, 39% on Te", "0.13: down, filled, 68% on Mo, 32% on Te", "0.66: down, filled, 77% on Mo, 23% on Te", "1.48: down, empty, 70% on Mo, 30% on Te", "1.54: down, empty, 63% on Mo, 37% on Te"], "r²SCAN+rVV10 with spin–orbit coupling": ["0.33: filled", "0.39: filled", "0.64: filled", "0.99 (×3): empty"]}, "charge_correction_eV": 0.61, "nearest_atoms": ["Mo -1.16 0.67 0.00", "Te 1.16 -0.67 0.00", "Mo -3.58 -0.39 0.00", "Mo -1.45 3.30 0.00", "Mo 3.85 -0.40 0.00", "Mo 2.27 -3.14 0.00", "Te -1.70 -1.33 1.76", "Te -1.70 -1.33 -1.76", "Te 0.31 2.14 1.76", "Te 0.30 2.13 -1.76", "Te 2.51 -1.45 2.27", "Te 2.51 -1.45 -2.27", "Te -3.11 1.79 1.71", "Te -3.11 1.79 -1.71", "Mo 2.10 3.20 0.00", "Mo -1.72 -3.42 0.00", "Te 0.31 -4.16 1.68", "Te 0.31 -4.16 -1.68", "Te 3.76 1.81 1.68", "Te 3.76 1.81 -1.68"], "next_states_found": [{"higher_by_eV": {"HSE06": 0.06}, "net_spin_μB": 3, "structure": "One Mo lies in the sheet's middle plane, in a hollow, with 2 Mo at 2.66 Å and 7 Te at 2.67, 2.72 (×4) and 2.82 (×2) Å. One Te lies 1.00 Å sideways from a site of Mo, with 3 Mo at 2.67 and 2.71 (×2) Å and 2 Te at 2.76 Å. From it, that site's other neighbours are 4 Te at 3.41 Å."}, {"higher_by_eV": {"HSE06": 0.13}, "net_spin_μB": 3, "structure": "One Mo lies in the sheet's middle plane, in a hollow, with 2 Mo at 2.62 Å and 7 Te at 2.67, 2.72 (×4) and 2.85 (×2) Å. One Te lies 1.01 Å sideways from a site of Mo, with 3 Mo at 2.65, 2.67 and 2.69 Å and 2 Te at 2.77 Å. From it, that site's other neighbours are 4 Te at 3.39 (×2) and 3.42 (×2) Å. Of the host's atoms, these have drawn together: Mo–Mo from 3.51 to 3.07 Å. Its moments are opposed (a broken-symmetry state), so this isn't a true gap between multiplets."}]}, {"charge": -2, "method": "HSE06", "net_spin_μB": 2, "structure": "One Mo lies in the sheet's middle plane, in a hollow, with 2 Mo at 2.65 Å and 7 Te at 2.66, 2.72 (×4) and 2.82 (×2) Å. One Te lies 0.99 Å sideways from a site of Mo, with 3 Mo at 2.66 (×2) and 2.70 Å and 2 Te at 2.77 Å. From it, that site's other neighbours are 4 Te at 3.39 (×2) and 3.42 (×2) Å. Of the host's atoms, these have drawn together: Mo–Mo from 3.51 to 3.06 Å.", "largest_moments_μB": ["Mo 0.88", "Mo 0.84", "Mo 0.83", "Mo -0.76", "Mo 0.69", "Mo -0.46", "Mo 0.14"], "Bader_charges_e": ["Mo +0.59", "Te +0.01"], "one_electron_levels_in_the_gap_eV": {"HSE06": ["0.31: up, filled, 67% on Mo, 33% on Te", "0.35: up, filled, 60% on Mo, 40% on Te", "0.62: up, filled, 62% on Mo, 38% on Te", "0.38: down, filled, 61% on Mo, 39% on Te", "0.64: down, filled, 77% on Mo, 23% on Te", "1.48: down, empty, 61% on Mo, 39% on Te", "1.54: down, empty, 63% on Mo, 37% on Te"], "r²SCAN+rVV10 with spin–orbit coupling": ["0.24: filled", "0.33: filled", "0.42: filled", "0.63: filled", "0.71: filled", "1.00 (×2): empty"]}, "charge_correction_eV": 2.52, "nearest_atoms": ["Mo -1.16 0.65 0.00", "Te 1.16 -0.65 0.00", "Mo -3.58 -0.42 0.00", "Mo -1.46 3.28 0.00", "Mo 2.30 -3.04 0.00", "Mo 3.85 -0.40 0.00", "Te -1.68 -1.36 -1.75", "Te 0.30 2.12 1.76", "Te 0.30 2.12 -1.76", "Te -1.68 -1.36 1.75", "Te 2.49 -1.41 2.31", "Te 2.49 -1.41 -2.31", "Te -3.11 1.77 1.70", "Te -3.11 1.77 -1.70", "Mo -1.72 -3.44 0.00", "Mo 2.09 3.18 0.00", "Te 3.75 1.80 1.68", "Te 3.75 1.80 -1.68", "Te 0.36 -4.21 1.65", "Te 0.36 -4.21 -1.65"], "next_states_found": [{"higher_by_eV": {"HSE06": 0.02}, "net_spin_μB": 0, "structure": "One Mo lies in the sheet's middle plane, in a hollow, with 2 Mo at 2.65 Å and 7 Te at 2.66, 2.72 (×4) and 2.82 (×2) Å. One Te lies 0.99 Å sideways from a site of Mo, with 3 Mo at 2.66 (×2) and 2.70 Å and 2 Te at 2.77 Å. From it, that site's other neighbours are 4 Te at 3.39 (×2) and 3.41 (×2) Å. Of the host's atoms, these have drawn together: Mo–Mo from 3.51 to 3.06 Å. Its moments are opposed (a broken-symmetry state), so this isn't a true gap between multiplets."}, {"higher_by_eV": {"HSE06": 0.19}, "net_spin_μB": 2, "structure": "One Mo lies in the sheet's middle plane, in a hollow, with 2 Mo at 2.66 Å and 7 Te at 2.67, 2.72 (×4) and 2.82 (×2) Å. One Te lies 1.00 Å sideways from a site of Mo, with 3 Mo at 2.67 and 2.71 (×2) Å and 2 Te at 2.76 Å. From it, that site's other neighbours are 4 Te at 3.42 Å. Of the host's atoms, these have drawn together: Mo–Mo from 3.51 to 3.15 Å. Its moments are opposed (a broken-symmetry state), so this isn't a true gap between multiplets."}]}], "lowest_neutral_shapes_of_the_search": [{"method": "r²SCAN+rVV10, roughly, in the small cell", "above_the_lowest_eV": 0.0, "net_spin_μB": 2, "structure": "One Mo lies in the sheet's middle plane, in a hollow, with 2 Mo at 2.65 Å and 7 Te at 2.69, 2.73 (×4) and 2.83 (×2) Å. One Te lies 1.04 Å sideways from a site of Mo, with 3 Mo at 2.70 (×2) and 2.73 Å and 2 Te at 2.77 Å. From it, that site's other neighbours are 4 Te at 3.43 Å. Of the host's atoms, these have drawn together: Mo–Mo from 3.54 to 3.17 Å (×2)."}, {"method": "r²SCAN+rVV10, roughly, in the small cell", "above_the_lowest_eV": 0.6, "net_spin_μB": 0, "structure": "One Mo lies in the sheet's middle plane, in a hollow, with 2 Mo at 2.60 and 2.63 Å and 7 Te at 2.69 (×3), 2.78 (×2) and 2.84 (×2) Å. One Te lies 1.29 Å sideways from a site of Mo, with 3 Mo at 2.68 (×2) and 2.76 Å and 6 Te at 2.84 (×2), 3.01 (×2) and 3.26 (×2) Å. From it, that site's other neighbours are 2 Te at 3.83 Å. Of the host's atoms, these have drawn together: Mo–Mo from 3.54 to 3.17 Å."}, {"method": "r²SCAN+rVV10, roughly, in the small cell", "above_the_lowest_eV": 1.97, "net_spin_μB": 0, "structure": "One Mo lies 0.66 Å along the normal and 1.18 Å sideways from a site of Mo, with 6 Te at 2.59, 2.65 (×2), 2.71, 2.92 and 3.24 Å and 3 Mo at 2.73, 3.06 and 3.47 Å. From it, that site's other neighbours are 2 Te at 3.86 and 4.59 Å. One Te lies 0.51 Å from the sheet's middle plane, in a hollow, with 3 Mo at 2.65, 2.68 and 2.70 Å and 5 Te at 2.75, 2.86, 2.97, 3.09 and 3.13 Å. Of the host's atoms, these have drawn together: Mo–Mo from 3.54 to 3.16 Å and Te–Te from 3.54 to 3.13 Å."}, {"method": "r²SCAN+rVV10, roughly, in the small cell", "above_the_lowest_eV": 2.18, "net_spin_μB": 0, "structure": "One Te lies 0.50 Å from the sheet's middle plane, in a hollow, with 3 Mo at 2.51, 2.59 and 2.65 Å and 6 Te at 2.78, 2.82, 2.92, 2.96 and 3.23 (×2) Å. Of the host's atoms, these have drawn together: Mo–Mo from 3.54 to 2.92 Å and Te–Te from 3.54 to 3.17 Å. Of the host's atoms, these have drawn apart: Mo–Te from 2.72 to 3.33 Å and Mo–Te from 2.72 to 4.24 Å."}], "the_same_neutral_atoms_as_another_defect": {"lower_by_eV": {"HSE06": 2.2, "r²SCAN+rVV10": 2.27}, "method": "HSE06", "net_spin_μB": 0, "structure": "One Te lies 2.47 Å beyond the sheet's outer plane of atoms, in line with a site of Te along the normal, with 1 Te at 2.62 Å."}, "run_times": ["r²SCAN+rVV10 single point in our DFT code (36 atoms): 14 s on 4 vCPUs (AMD EPYC).", "r²SCAN+rVV10 rough relaxations of the search, up to eight in turn, in our DFT code, 23 runs (37 atoms): 45 to 666 s each on 4 vCPUs (AMD EPYC).", "relaxations with a learned potential, and not DFT (37 atoms): 12 s on one shared H100.", "relaxations with the learned potential PET-MAD, and not DFT (37 atoms): 143 s on 16 vCPUs (AMD EPYC).", "r²SCAN+rVV10 single point in our DFT code, 7 runs (108 to 109 atoms): 35 to 138 s each on 16 vCPUs (AMD EPYC).", "r²SCAN+rVV10 relaxation in our DFT code, 14 runs (109 atoms): 61 to 429 s each on 16 vCPUs (AMD EPYC, Intel Xeon).", "HSE06 single point in our DFT code (108 atoms): 14 s on one H100.", "HSE06 relaxation in our DFT code, 3 runs (109 atoms): 16 to 23 s each on one H100.", "HSE06 relaxation in our DFT code, 14 runs (109 atoms): 13 to 54 s each on one H200.", "HSE06 relaxation in our DFT code (109 atoms): 166 s on 16 vCPUs (AMD EPYC).", "r²SCAN+rVV10 search for a lower electronic state in our DFT code, 7 runs (109 atoms): 282 to 937 s each on 16 vCPUs (AMD EPYC, Intel Xeon).", "HSE06 search for a lower electronic state in our DFT code, 6 runs (109 atoms): 48 to 69 s each on one H200.", "screened hybrid single point in our DFT code (108 atoms): 31 s on one H200.", "screened hybrid single point with a search for a lower electronic state in our DFT code, 5 runs (109 atoms): 45 to 177 s each on one H200.", "rev-vdW-DF2 single point in our DFT code (108 atoms): 26 s on 16 vCPUs (AMD EPYC).", "rev-vdW-DF2 relaxation with a search for a lower electronic state in our DFT code, 5 runs (109 atoms): 58 to 775 s each on 16 vCPUs (AMD EPYC, Intel Xeon).", "r²SCAN+rVV10 spin–orbit single point in our DFT code (108 atoms): 15 s on one H200.", "r²SCAN+rVV10 spin–orbit single point with a search for a lower electronic state in our DFT code, 4 runs (109 atoms): 22 to 57 s each on one H200.", "r²SCAN+rVV10 spin–orbit single point with a search for a lower electronic state in our DFT code (109 atoms): 60 s on one H100."]}